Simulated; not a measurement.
{"formula": "CsAuI2Cl", "space_group": "I4/mmm", "property": "relaxed structure and formation energy", "method": {"name": "r²SCAN+rVV10", "program": "our DFT code", "known_error": "On compounds with a large volume per atom in our tests, it missed measured formation enthalpies by 0.06 eV per atom and volumes by 1.7% on average. Its competing phases and elements may have used any of our builds. Put on one zero, their energies agreed within 0.13 meV per atom in nine of ten, but about one magnetic run in fifty ended in another state."}, "notes": ["A learned potential took the relaxation's first steps, and DFT finished it. No distortion of lower symmetry was looked for, except any that an order of spins or orbitals brings, so the crystal may be unstable against one.", "The values with spin–orbit coupling rest on a further run, with no atom moved. All the others leave it out. In our tests on six compounds, our DFT code and VASP differed by 0.01 eV per atom on average in the coupling's effect on the formation energy.", "The hull is built from a list of measured and predicted phases of these elements, in the same method. Most of those were relaxed by a learned potential and then loosely by DFT, which in a few left the potential's cell as it was.", "In our tests the cohesive energies of 22 transition metals missed by 0.4 eV per atom on average, and a compound carries its elements' errors in proportion.", "A label such as Au1 counts that element's sites, in the structure's order.", "The formation energy is relative to bcc Cs, fcc Au, solid I₂ and Cl₂ molecules.", "Our list of phases has no other structure of this formula, so none was compared."], "caution": "Some of these results are doubtful; see the notes after them.", "values": {"formation_energy_eV_per_atom": -0.981, "energy_above_hull_meV_per_atom": 5, "cohesive_energy_eV_per_atom": 2.74, "band_gap_eV": 0.56, "gap_is_direct": false, "least_direct_gap_eV": 0.58, "density_g_per_cm3": 5.58, "volume_Å3_per_atom": 36.87, "magnetic_order": "none", "formation_energy_with_spin_orbit_eV_per_atom": -0.97, "band_gap_with_spin_orbit_eV": 0.48, "least_direct_gap_with_spin_orbit_eV": 0.5, "dimensions_of_bonding": 3, "is_polar": false, "nearest_neighbours_Å": {"Au–Cl": 2.32, "Au–I": 2.68, "Cs–I": 4.01}, "neighbours": {"Cs": "8 I at 4.01 Å and 4 Cl at 4.10 Å [CsI₈Cl₄ cuboctahedron]", "Au1": "4 I at 2.68 Å and 2 Cl at 3.23 Å [AuI₄ square]", "Au2": "2 Cl at 2.32 Å (180° apart) and 4 I at 3.09 Å", "I": "2 Au at 2.68 and 3.09 Å (180° apart) and 4 Cs at 4.01 Å", "Cl": "2 Au at 2.32 and 3.23 Å (180° apart) and 4 Cs at 4.10 Å"}, "lowest_mixture_of_other_formulas": [{"formula": "CsAuI3", "space_group": "I4/mmm", "share_of_atoms": 0.667, "formation_energy_eV_per_atom": -0.82, "structure_is_from": "the Materials Project"}, {"formula": "CsAuCl3", "space_group": "I4/mmm", "share_of_atoms": 0.333, "formation_energy_eV_per_atom": -1.32, "structure_is_from": "the Materials Project"}], "energy_above_that_mixture_meV_per_atom": 5}, "structure": {"cell": {"a": 8.15, "c": 11.101}, "sites": [["Cs", "4d", 0, 0.5, 0.25], ["Au", "2a", 0, 0, 0], ["Au", "2b", 0, 0, 0.5], ["I", "8h", 0.2323, 0.2323, 0], ["Cl", "4e", 0, 0, 0.291]], "relaxed_in": "r²SCAN+rVV10", "before_relaxation": {"source": "a calculated one, made by putting other elements into a structure from the Materials Project or the Crystallography Open Database and relaxing it with the learned potential PET-OMat", "space_group": "I4/mmm", "cell": {"a": 8.388, "c": 11.954}, "sites": [["Cs", "4d", 0, 0.5, 0.25], ["Au", "2a", 0, 0, 0], ["Au", "2b", 0, 0, 0.5], ["I", "8h", 0.2264, 0.2264, 0], ["Cl", "4e", 0, 0, 0.3065]]}}, "notes_on_the_results": {"notes": ["With a gap as narrow as this crystal's, r²SCAN+rVV10 can put the wrong valley lowest, as it does in Ge.", "Through its 4 I and 2 Cl, each Au shares corners with 6 Au (Au–Cl/I–Au 180°). That count leaves out Cs.", "The relaxed crystal is itself among the listed phases, one from OQMD.", "No moments survive from a start with parallel spins.", "The band gap is indirect, from a point near k = (0.43, 0, 0.02) to a point near k = (0.49, 0, 0.01). At their nearest, the two edges' k-points lie 0.05 Å⁻¹ apart. The least direct gap lies at a point near k = (0.47, 0, 0). Here k is in the reciprocal axes of the conventional cell.", "Spin–orbit coupling changes the gap by at most a third, and on average narrows the direct gaps by under a third of the least one, so the bands are taken not to be inverted by it.", "In our tests on compounds of Rh, Ir, Pd, Pt or Au with oxygen or a halogen, so narrow a gap in r²SCAN+rVV10 was typically 45 to 65% narrower than HSE06's, which may itself be too wide."]}, "run_times": {"relaxation_and_ground_state": ["Our DFT code, r²SCAN+rVV10 single point, 2 runs (10 atoms, 3×3×3 k-mesh): 7 s (spin-polarised) and 7 s on 4 vCPUs (Intel Xeon).", "Our DFT code, r²SCAN+rVV10 relaxation, 2 runs (10 atoms): 13 s (3×3×3 k-mesh, 7 steps) and 16 s (5×5×5 k-mesh, 3 steps) on 4 vCPUs (Intel Xeon 6975P-C).", "Our DFT code, r²SCAN+rVV10 single point with band energies, 2 runs (10 atoms, 75 k-points): 22 s (bands at 60 k-points) and 27 s (bands at 22 k-points) on 4 vCPUs (Intel Xeon).", "Our DFT code, r²SCAN+rVV10 single point with band energies, 2 runs (10 atoms, 75 k-points): 7 s (bands at 44 k-points) and 16 s (bands at 23 k-points) on 16 vCPUs.", "Our DFT code, r²SCAN+rVV10+SOC single point with band energies (10 atoms, 3×3×3 k-mesh, bands at 10 k-points): 34 s on 4 vCPUs (Intel Xeon Platinum 8259CL).", "Our DFT code, r²SCAN+rVV10+SOC single point with band energies (10 atoms, 3×3×3 k-mesh, with a search for the band edges over many further k-points): 4 s on one H100 GPU.", "Together these used 15 vCPU-minutes and 4 s of an H100."]}}